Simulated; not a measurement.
{"formula": "La2FeGaO6", "space_group": "P2_1/c", "property": "magnetic ordering temperature, exchange couplings and magnons", "method": {"name": "r²SCAN+U (U = 2.5 eV on Fe) fit to collinear orders' energies, with a classical Monte Carlo", "program": "The DFT code and UppASD 6.0.2", "known_error": "On oxides and fluorides with a U it was mostly too low, and came within a quarter of the measured ordering temperature for 7 of 9 in our first test but only 1 of 11 in a second, where it gave 0.1 to 2 times the measured one, and it was far too high for a ferromagnetic iodide."}, "notes": ["The couplings are from the energies of collinear orders, with the relaxed crystal held. 17 runs were made, in cells of up to 40 atoms. The k-meshes have 16 to 36 points.", "The Curie–Weiss temperature is much rougher than an ordering temperature, and can have the wrong sign where couplings compete.", "A coupling's neighbours are the number of such pairs that an atom of its first site has, on average.", "With the same couplings, quantum spins S would have mean-field and Curie–Weiss temperatures (S + 1)/S times as large as these classical ones.", "With a U the couplings and magnons may still be too strong. Classical spins order too low, which can hide that in the temperature.", "The remaining notes are on the crystal's structure and ground state.", "In our tests on oxides, the gap in r²SCAN with a U missed measured ones by 0.5 eV on average, and was about as often too wide as too narrow.", "r²SCAN+U can choose the wrong magnetic order, or give one to a crystal that really has none."], "caution": "Some of these results are doubtful; see the notes after them.", "values": {"neel_temperature_K": 18, "mean_field_temperature_K": 43, "curie_weiss_temperature_K": -119, "model_keeps_the_order": true, "magnon_bandwidth_meV": 8.4, "fastest_magnon_speed_km_per_s": 5.0, "mean_spins_with_what_they_induce_μB": {"Fe": 5.0}, "chief_couplings": [{"pair": "Fe–Fe", "distance_Å": 5.55, "neighbours": 12, "spins": "67% opposed", "J_meV": {"from": -3.36, "to": -2.07}}, {"pair": "Fe–Fe", "distance_Å": 7.85, "neighbours": 2, "spins": "parallel", "J_meV": 0.1}]}, "structure": {"cell": {"a": 5.545, "b": 5.55, "c": 9.595, "beta": 125.24}, "sites": [["La", "4e", 0.2567, 0.0281, 0.7502], ["Fe", "2a", 0, 0, 0], ["Ga", "2d", 0.5, 0, 0.5], ["O", "4e", 0.178, 0.0131, 0.2522], ["O", "4e", 0.262, 0.7172, 0.0397], ["O", "4e", 0.3224, 0.2211, 0.0398]], "relaxed_in": "r²SCAN+U (U = 2.5 eV on Fe)", "starting_structure": "a calculated one from the Materials Project"}, "ground_state": {"method": "r²SCAN+U", "program": "dft", "energy_above_hull_meV_per_atom": 11, "magnetic_order": "antiferromagnetic"}, "notes_on_the_results": {"notes": ["They are fitted to E = −Σ J e·e over pairs of unit vectors, so a positive J favours parallel spins. There are 6 couplings, out to 7.8 Å, which take in those of longer bonds. Of the couplings, 1 is too small to tell from none, and taken as none. The fit misses the energies by 0.07 meV per spin, where those energies span 21 meV per spin.", "All of one atom's couplings add up to: Fe +11.1 meV. In such a sum each counts as positive where it favours this order. In the model, parallel spins lie 21 meV per spin above this order, with the structure held.", "This order isn't quite stable in the model, but cooling it in UppASD finds nothing that is lower by a thousandth of its energy.", "In one direction its order has next to no stiffness, since its layers or chains are hardly coupled or since couplings cancel, and a lone layer or chain of such spins never quite orders. So the Monte Carlo's figure is only an estimate: the temperature at which the order spreads across the finite sample that was simulated, or across one of its layers. Whether and where the real crystal orders would depend on its anisotropy and on quantum fluctuations, which are left out. Couplings that oppose this order cancel 47% of those that favour it. The Monte Carlo's figure is sensitive to errors in that share.", "The magnons are from linear spin-wave theory without anisotropy. The lowest branch's long waves travel at up to 0.95 km/s. Another branch, with little or no gap, reaches 5.0 km/s, by the same theory in our own scripts. The second is taken as the magnons' speed."]}, "run_times": {"this_property": ["r²SCAN+U single point, 16 runs (spin-polarised): from 12 s (20 atoms, 36 k-points) to 22 s (40 atoms, 16 k-points) on 16 vCPUs (AMD EPYC), summing to 4.0 min.", "r²SCAN+U single point (20 atoms, 36 k-points, spin-polarised): 19 s on 4 vCPUs (AMD EPYC).", "UppASD, classical Heisenberg Monte Carlo temperature scan with the model's ground state and spin waves (4 spins and 28 couplings per cell, supercells of some thousands of spins): 16 s on 16 vCPUs (Intel Xeon).", "Together these used 69 vCPU-minutes."]}}